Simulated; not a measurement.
{"formula": "Cu2SnS3", "space_group": "Cc", "property": "relaxed structure and ground state", "method": {"name": "rev-vdW-DF2", "program": "VASP 6.6.1", "in_general": "The crystal is relaxed with density functional theory in VASP, a plane-wave PAW code, using rev-vdW-DF2, a nonlocal van der Waals functional, with spin. DFT starts from a learned potential's guess (PET-MAD or PET-OMat) where that lies near the starting structure, and from the starting structure too where the guess goes far. A few collinear magnetic orders are tried wherever a moment survives, and the relaxation keeps the starting symmetry unless such an order lowers it. All this is at 0 K, for perfectly ordered crystals, without zero-point energy, spin–orbit coupling or a Hubbard U. VASP gives the energies, forces and stresses, and our own optimiser moves the atoms and the cell, with the stress corrected for the finite cutoff."}, "structure": {"cell": {"a": 6.671, "b": 11.552, "c": 6.702, "beta": 109.67}, "sites": [["Cu", "4a", 0, 0.081, 0], ["Cu", "4a", 0.0115, 0.2479, 0.4996], ["Sn", "4a", 0.0214, 0.407, 0.0172], ["S", "4a", 0.3701, 0.0918, 0.1154], ["S", "4a", 0.3762, 0.2623, 0.6368], ["S", "4a", 0.4095, 0.4151, 0.1367]], "relaxed_in": "rev-vdW-DF2", "starting_structure": "a measured one from the Crystallography Open Database", "before_relaxation": {"space_group": "Cc", "cell": {"a": 6.656, "b": 11.525, "c": 6.658, "beta": 109.51}, "sites": [["Cu", "4a", 0, 0.0832, 0], ["Cu", "4a", 0.0045, 0.2475, 0.4996], ["Sn", "4a", 0.007, 0.4147, 0.0023], ["S", "4a", 0.3563, 0.0905, 0.0967], ["S", "4a", 0.3751, 0.2679, 0.6327], ["S", "4a", 0.4043, 0.4104, 0.1094]]}}, "values": {"volume_Å3_per_atom": 20.26, "density_g_per_cm3": 4.67, "formation_energy_eV_per_atom": -0.374, "band_gap_eV": 0.0, "magnetic_order": "none"}, "measured": ["Measured at an unlisted temperature: a = 6.656 Å, b = 11.525 Å, c = 6.658 Å and β = 109.51° (Kumar et al., Journal of Materials Chemistry A, 2021; COD 7246217). The relaxed volume is 1.0% larger. In the measured cell, the relaxed fractional coordinates put every atom within 0.13 Å of its measured place."], "notes_on_the_results": {"notes": ["Relaxed Cu₂SnS₃: space group Cc, 12 atoms in the primitive cell, 20.26 Å³ per atom, 4.67 g/cm³", "Neighbours: Cu1 has 4 S (1 at 2.29, 2 at 2.30 and 1 at 2.33 Å) [CuS₄ tetrahedron, angles 103 to 115°]. Cu2 has 4 S (1 at 2.29, 2 at 2.30 and 1 at 2.33 Å) [CuS₄ tetrahedron, angles 108 to 114°]. Sn has 4 S (2 at 2.44 and 2 at 2.54 Å) [SnS₄ tetrahedron, angles 103 to 115°]. S1 has 2 Cu at 2.33 Å and 2 Sn at 2.54 Å. S2 has 3 Cu (1 at 2.29 and 2 at 2.30 Å) and 1 Sn at 2.44 Å. S3 has 3 Cu (1 at 2.29 and 2 at 2.30 Å) and 1 Sn at 2.44 Å. The shortest Cu–Sn distance is 3.70 Å, Cu–Cu 3.80 Å and Sn–Sn 3.98 Å.", "Formation energy: −0.374 eV per atom, from fcc Cu (space group Fm-3m), grey Sn (space group Fd-3m) and orthorhombic S₈ (space group Fddd).", "Magnetism: no moments. No lower state came from starting with parallel spins.", "Band gap (rev-vdW-DF2): none, or under 0.05 eV, as the valence and conduction bands touch or nearly do. They are at most 0.02 eV apart, and the search goes no further. The density of states at the Fermi level, averaged over about 0.1 eV, is 0.03 per eV per atom."]}, "run_times": {"this_calculation": ["VASP, rev-vdW-DF2 single point, 5 runs (12 atoms): from 56 s (96 k-points, light settings) to 4.0 min (192 k-points) on 16 vCPUs, summing to 11 min.", "The learned potential PET-OMat, finite-difference Hessian to precondition DFT's relaxation (12 atoms): 11 s on 4 vCPUs (AMD EPYC).", "VASP, rev-vdW-DF2 relaxation (12 atoms, 84 k-points, 3 steps): 5.8 min on 16 vCPUs (Intel Xeon).", "VASP, rev-vdW-DF2 single point with band energies (12 atoms, 192 k-points, bands at 619 k-points): 12 min on 16 vCPUs (AMD EPYC).", "Together these used 7.9 vCPU-hours."]}}